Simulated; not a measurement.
{"material": "amorphous SiO₂/largely crystalline HfO₂ with an oxide layer of Eu", "family": "dipole layers between amorphous silica and largely crystalline hafnia", "design": {"dopant": "Eu", "codopant": null, "share": 50}, "added_cations_1e14_per_cm2": {"Eu": 7.26}, "method": "Learned potentials made this structure. NEP89 quenched the two films, and PET-MAD relaxed them, and then, with every mass set to 25 u, melted the middle of the stack at 5000 K, held it at 3200 K for 4.5 ps, cooled it to 1400 K in 9 ps and then to 100 K, and relaxed it. r²SCAN in VASP at 420 eV (PAW, Γ point, dipole correction) then relaxed it for up to 12 steps, towards 0.12 eV/Å. Atoms tagged 0 stayed where the potentials put them, and those tagged 2 moved as one body. A threshold shift is the vacuum step of a blank, which is the same stack with a layer of HfO₂, less this stack's. The learned potential is poor for open 4f shells, so it melted Y in place of Eu, and only the DFT relaxation tells the two apart. There Eu is trivalent, with its 4f electrons held in the core, so their levels are left out of the gap. Our DFT code has no PAW file of Eu, Gd or Yb with 4f in the core, so VASP calculated these cells. The undoped ones are our DFT code's.", "check_against_measurements": "This method missed its check: for six elements, differences between mean shifts were 0.32 V off, where 0.25 was allowed and predicting no change gives 0.44. That supports a large change's direction, and not its size. The other quantities are unchecked. No measured shift was compared for Eu.", "limits": "There is no silicon channel, gate metal or fixed charge, and the layer was put at the interface by hand. The potentials have no explicit long-range electrostatics. PET-MAD's energies favour large dipoles more than r²SCAN's do, so it probably exaggerates differences between layers. The slab's free faces can set its gap. The melt's height is fixed by an assumed volume for each oxide, which the added thickness mostly repeats.", "note": "This is one small glass. Its step scatters from glass to glass by 0.6 to 1.2 V, depending on the layer, so only the mean of many is a prediction. A state's shares are of its weight inside VASP's PAW spheres, and another division would give other shares.", "zero_of_the_shifts": "The blank only adds HfO₂ to HfO₂, which should shift nothing, yet its vacuum step lies 0.26 ± 0.05 V from that of the stack with no layer, for an unknown cause. So the zero of these shifts is unsure by about that much, and those from the blank were mostly more negative than the measured ones.", "threshold_shift_of_all_cells_V": {"mean": -0.406, "standard_error": 0.071, "cells": 128, "mean_from_the_stack_with_no_layer": -0.141}, "r2SCAN": {"vacuum_step_hafnia_less_silica_eV": -0.29, "slab_gap_eV": 4.127, "highest_filled_state_shares": {"O": 0.84, "Si": 0.0, "Hf": 0.01, "Eu": 0.15}, "lowest_empty_state_shares": {"O": 0.53, "Si": 0.39, "Hf": 0.0, "Eu": 0.08}, "threshold_shift_V": -1.406, "largest_force_left_eV_per_angstrom": 1.913, "dopants": {"Eu": {"effective_coordination_number": 5.23, "oxygen_bond_angstrom": 2.291, "share_of_its_oxygens_on_Si": 0.5, "share_of_its_oxygens_on_Hf": 0.42}}, "Si_O_Si_bridges": 42, "oxygens_on_one_Si": 12, "O_O_bonds": 0}, "structure_from_the_learned_potentials": {"cell_angstrom": [10.5, 10.5, 29.0], "elements": "O O O O O Si Si O O O O O O O Si O O Si O O O Si Si Si Si O O Si O O O Si O Si O O O O O O O Si O O O Si O Si O O Si Si O O Si O Si O O Si Si O O O Si O Si O O Si O Si O O O O Hf Hf O Hf Hf O O O O O O O O Hf O O Hf Hf O Hf O Hf Hf O O O Hf O Hf Hf O Hf O Hf O O O O Hf O Hf Hf O Hf O Hf O Hf O O O O O O O O O O O O O O O Hf Hf Hf O O O O O Eu Eu O O Eu Eu O O O O Eu O Eu O Eu Eu O", "tags": "00010000110000011110000101110100111110010010011010111110110100111001111021121221221111122221212221111121122211212212122211121112221211222121211211111111111111111111", "positions_angstrom": [[8.595, 2.858, 5.061], [7.49, 2.323, 7.372], [4.572, 2.184, 7.656], [4.684, 5.236, 11.815], [8.938, 7.068, 8.313], [7.246, 3.088, 5.962], [4.482, 1.883, 6.067], [7.182, 4.684, 6.245], [7.673, 3.118, 11.294], [3.128, 1.074, 9.451], [0.291, 10.341, 7.726], [3.583, 8.041, 5.609], [9.866, 8.601, 6.02], [5.073, 6.066, 6.174], [10.054, 2.414, 5.664], [9.96, 4.718, 11.37], [2.055, 5.037, 11.776], [4.133, 2.342, 9.226], [5.372, 2.358, 10.27], [5.875, 2.416, 5.382], [7.478, 7.368, 6.211], [3.532, 6.531, 6.213], [8.811, 2.454, 8.294], [6.043, 9.35, 10.757], [6.568, 6.095, 6.748], [8.846, 3.814, 9.14], [2.12, 9.224, 10.29], [2.956, 1.944, 13.561], [2.935, 6.519, 7.734], [3.381, 3.963, 9.705], [10.207, 0.818, 5.326], [3.209, 9.513, 6.197], [3.956, 0.714, 13.964], [0.699, 8.887, 11.06], [1.196, 9.77, 15.038], [3.054, 2.861, 14.901], [8.999, 1.15, 9.224], [2.65, 5.409, 5.4], [6.499, 6.269, 8.369], [6.804, 0.317, 10.992], [4.184, 0.282, 5.822], [2.167, 3.931, 5.941], [1.13, 5.741, 9.538], [8.343, 9.506, 7.838], [10.048, 2.59, 7.274], [7.619, 6.896, 9.368], [6.229, 1.858, 12.984], [9.527, 10.202, 8.736], [7.839, 5.79, 10.529], [0.786, 3.398, 5.237], [3.47, 4.288, 11.51], [0.545, 0.12, 13.826], [10.013, 9.343, 10.029], [4.769, 9.566, 9.765], [0.735, 5.691, 11.149], [2.064, 4.099, 7.575], [3.253, 9.915, 9.329], [1.473, 1.364, 13.289], [1.741, 9.798, 5.602], [8.55, 4.328, 10.639], [8.673, 8.107, 7.044], [3.147, 9.31, 7.799], [0.546, 7.276, 11.474], [5.493, 8.839, 12.179], [7.734, 7.751, 15.665], [3.262, 2.797, 5.536], [2.335, 5.307, 8.646], [7.07, 8.262, 10.06], [6.655, 8.047, 14.453], [6.528, 1.911, 11.399], [7.835, 9.121, 16.586], [0.245, 10.005, 6.136], [3.973, 2.824, 23.872], [5.089, 2.822, 20.206], [7.848, 6.481, 19.672], [1.532, 2.823, 23.933], [8.86, 1.015, 19.702], [2.681, 4.573, 23.507], [9.181, 8.072, 21.918], [1.173, 9.818, 18.685], [0.093, 6.322, 22.408], [9.222, 9.828, 23.868], [2.448, 8.24, 18.284], [5.12, 6.335, 20.233], [8.289, 3.392, 15.376], [5.03, 9.82, 20.315], [5.429, 8.1, 18.294], [9.221, 2.827, 23.871], [6.78, 2.825, 23.925], [2.68, 1.072, 23.506], [6.461, 1.075, 22.107], [10.245, 4.765, 18.276], [7.927, 4.574, 23.5], [3.652, 4.558, 19.766], [1.532, 9.821, 23.931], [0.094, 2.824, 22.402], [9.184, 1.081, 21.915], [1.04, 2.897, 18.42], [3.701, 1.049, 19.852], [7.834, 9.684, 19.478], [0.375, 2.939, 16.513], [2.507, 9.901, 20.151], [2.68, 8.071, 23.508], [5.427, 10.196, 16.05], [1.176, 6.436, 18.534], [5.342, 6.325, 22.398], [6.457, 4.575, 22.108], [7.928, 8.074, 23.5], [10.268, 0.941, 18.229], [6.267, 2.809, 18.445], [3.933, 1.075, 21.921], [10.38, 8.152, 18.36], [6.781, 6.325, 23.924], [3.974, 9.827, 23.878], [9.066, 8.088, 19.854], [3.932, 8.079, 21.921], [3.898, 8.128, 19.78], [7.93, 1.075, 23.498], [1.209, 1.074, 22.117], [0.096, 9.822, 22.402], [10.338, 6.342, 20.294], [8.907, 4.541, 19.765], [2.558, 2.792, 19.93], [5.343, 2.824, 22.399], [7.789, 2.71, 19.988], [7.525, 4.423, 18.238], [10.312, 2.856, 20.123], [1.207, 4.575, 22.121], [1.534, 6.322, 23.939], [3.976, 6.325, 23.875], [10.318, 9.864, 20.3], [6.781, 9.825, 23.926], [4.997, 4.598, 18.259], [2.637, 6.334, 19.952], [9.178, 4.581, 21.916], [3.93, 4.579, 21.918], [9.222, 6.324, 23.88], [7.624, 1.235, 17.881], [1.209, 8.069, 22.119], [6.41, 9.884, 17.826], [5.342, 9.826, 22.402], [6.306, 6.16, 18.39], [7.161, 6.562, 16.631], [6.458, 8.076, 22.109], [9.572, 0.616, 14.233], [3.406, 2.839, 12.234], [4.963, 5.149, 14.775], [6.245, 3.479, 14.69], [4.919, 6.801, 13.452], [5.557, 2.611, 16.464], [9.181, 7.192, 15.152], [5.912, 10.179, 13.943], [9.778, 4.954, 15.904], [0.765, 5.249, 14.404], [0.529, 9.556, 12.512], [3.0, 7.015, 14.291], [2.313, 4.532, 18.082], [0.904, 7.563, 14.66], [1.206, 6.449, 16.552], [3.877, 1.194, 16.32], [2.339, 1.02, 18.046], [9.243, 1.56, 16.154], [2.707, 5.054, 15.452], [5.021, 0.964, 18.329]]}, "structure_after_r2SCAN": {"cell_angstrom": [10.5, 10.5, 29.0], "elements": "O O O O O Si Si O O O O O O O Si O O Si O O O Si Si Si Si O O Si O O O Si O Si O O O O O O O Si O O O Si O Si O O Si Si O O Si O Si O O Si Si O O O Si O Si O O Si O Si O O O O Hf Hf O Hf Hf O O O O O O O O Hf O O Hf Hf O Hf O Hf Hf O O O Hf O Hf Hf O Hf O Hf O O O O Hf O Hf Hf O Hf O Hf O Hf O O O O O O O O O O O O O O O Hf Hf Hf O O O O O Eu Eu O O Eu Eu O O O O Eu O Eu O Eu Eu O", "tags": "00010000110000011110000101110100111110010010011010111110110100111001111021121221221111122221212221111121122211212212122211121112221211222121211211111111111111111111", "positions_angstrom": [[8.595, 2.858, 5.061], [7.49, 2.323, 7.372], [4.572, 2.184, 7.656], [5.014, 5.011, 11.714], [8.938, 7.068, 8.313], [7.246, 3.088, 5.962], [4.482, 1.883, 6.067], [7.182, 4.684, 6.245], [7.824, 3.104, 11.222], [3.176, 1.104, 9.437], [0.291, 10.341, 7.726], [3.583, 8.041, 5.609], [9.866, 8.601, 6.02], [5.073, 6.066, 6.174], [10.054, 2.414, 5.664], [10.121, 4.64, 11.255], [2.436, 5.068, 11.857], [4.204, 2.359, 9.214], [5.581, 2.372, 10.054], [5.875, 2.416, 5.382], [7.478, 7.368, 6.211], [3.532, 6.531, 6.213], [8.811, 2.454, 8.294], [6.106, 9.425, 10.577], [6.568, 6.095, 6.748], [8.834, 3.863, 9.048], [2.24, 9.247, 10.236], [2.922, 2.008, 12.986], [2.935, 6.519, 7.734], [3.575, 4.05, 9.54], [10.207, 0.818, 5.326], [3.209, 9.513, 6.197], [3.772, 0.734, 13.474], [0.803, 8.9, 10.939], [0.967, 10.364, 14.78], [3.114, 3.106, 14.182], [9.036, 1.16, 9.229], [2.65, 5.409, 5.4], [6.499, 6.269, 8.369], [6.966, 0.319, 10.824], [4.184, 0.282, 5.822], [2.167, 3.931, 5.941], [1.388, 5.747, 9.809], [8.343, 9.506, 7.838], [10.048, 2.59, 7.274], [7.65, 6.861, 9.368], [6.189, 1.876, 12.724], [9.527, 10.202, 8.736], [7.934, 5.792, 10.545], [0.786, 3.398, 5.237], [3.7, 4.277, 11.271], [0.422, 0.49, 13.392], [10.063, 9.288, 9.957], [4.904, 9.679, 9.522], [0.888, 5.702, 11.616], [2.064, 4.099, 7.575], [3.338, 9.969, 9.271], [1.356, 1.67, 12.774], [1.741, 9.798, 5.602], [8.698, 4.338, 10.586], [8.673, 8.107, 7.044], [3.147, 9.31, 7.799], [0.732, 7.374, 11.556], [5.371, 9.027, 11.931], [7.722, 8.107, 15.143], [3.262, 2.797, 5.536], [2.335, 5.307, 8.646], [7.096, 8.235, 10.04], [6.58, 8.079, 14.002], [6.68, 1.914, 11.201], [7.586, 9.625, 15.773], [0.245, 10.005, 6.136], [3.811, 3.073, 23.118], [4.898, 3.094, 19.513], [7.678, 6.667, 19.071], [1.369, 3.073, 23.178], [8.696, 1.263, 19.0], [2.518, 4.822, 22.753], [9.018, 8.322, 21.164], [0.975, 10.07, 17.914], [-0.07, 6.571, 21.654], [9.059, 10.077, 23.114], [2.253, 8.47, 17.505], [4.956, 6.554, 19.516], [8.145, 3.742, 14.671], [4.924, 10.045, 19.479], [5.277, 8.259, 17.621], [9.058, 3.076, 23.116], [6.617, 3.074, 23.171], [2.517, 1.322, 22.752], [6.298, 1.324, 21.353], [10.088, 5.009, 17.593], [7.764, 4.824, 22.745], [3.511, 4.812, 19.05], [1.369, 10.07, 23.177], [-0.068, 3.074, 21.648], [9.021, 1.33, 21.16], [0.849, 3.184, 17.722], [3.449, 1.345, 19.164], [7.695, 9.884, 18.792], [0.271, 3.252, 15.781], [2.368, 10.108, 19.359], [2.518, 8.321, 22.754], [5.01, 10.22, 15.704], [1.012, 6.681, 17.829], [5.18, 6.574, 21.644], [6.294, 4.824, 21.354], [7.765, 8.323, 22.746], [10.078, 1.243, 17.526], [6.104, 3.066, 17.782], [3.77, 1.324, 21.166], [10.204, 8.393, 17.587], [6.618, 6.575, 23.17], [3.811, 10.076, 23.124], [8.905, 8.295, 19.108], [3.769, 8.328, 21.167], [3.71, 8.354, 19.022], [7.767, 1.324, 22.744], [1.046, 1.323, 21.362], [-0.067, 10.072, 21.647], [10.218, 6.624, 19.545], [8.727, 4.77, 19.062], [2.363, 3.088, 19.229], [5.18, 3.074, 21.645], [7.627, 2.981, 19.303], [7.385, 4.661, 17.496], [10.139, 3.102, 19.412], [1.044, 4.825, 21.367], [1.371, 6.572, 23.184], [3.814, 6.574, 23.12], [10.174, 10.089, 19.538], [6.619, 10.075, 23.172], [4.871, 4.829, 17.575], [2.484, 6.597, 19.2], [9.016, 4.83, 21.161], [3.767, 4.828, 21.164], [9.059, 6.573, 23.125], [7.403, 1.449, 17.303], [1.046, 8.318, 21.365], [6.102, 10.168, 17.386], [5.18, 10.075, 21.648], [6.172, 6.386, 17.752], [7.388, 7.003, 16.269], [6.296, 8.325, 21.355], [9.387, 0.896, 13.526], [3.527, 2.724, 11.64], [4.811, 5.485, 14.526], [6.057, 3.796, 14.04], [4.832, 6.991, 12.977], [5.502, 2.74, 15.803], [9.128, 7.614, 14.508], [5.899, 10.285, 13.75], [9.566, 5.314, 15.244], [0.6, 5.678, 13.419], [0.618, 9.783, 12.288], [2.897, 7.305, 13.805], [2.174, 4.782, 17.364], [0.863, 8.02, 14.132], [0.971, 6.566, 15.834], [3.642, 1.404, 15.729], [2.107, 1.322, 17.424], [9.01, 1.834, 15.471], [2.591, 5.262, 14.845], [4.818, 1.297, 17.721]]}, "run_times": ["melt and quench of 2 cells with the learned potential PET-MAD, 64 runs (164 atoms): 2,331 to 5,099 s each on 4 vCPUs (AMD EPYC, Intel Xeon).", "r²SCAN relaxation in VASP, 128 runs (164 atoms): 930 to 4,250 s each on 16 vCPUs (AMD EPYC, Intel Xeon).", "HSE06 single point in VASP, 4 runs (164 atoms): 1,273 to 1,551 s each on 16 vCPUs (AMD EPYC)."]}